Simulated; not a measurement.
{"formula": "U2Fe3Ge", "space_group": "P6_3/mmc", "property": "surface energy and work function", "of": {"face": "(1 0 -1 1)", "terminations": ["U, with UFe at 0.63 Å beneath it as cut", "2 Fe, with Ge at 0.31 Å beneath it as cut"]}, "method": {"name": "r²SCAN on a slab", "program": "dft", "known_error": "In our r²SCAN tests on four faces of Fe and Ni, work functions were 0.25 to 1.0 eV too low, and Fe's mean surface energy matched measurement; other magnets' are untested."}, "notes": ["The slab was started in the crystal's magnetic order, and no other was tried at the face.", "Its f electrons can settle in other orbitals than the crystal's, which isn't checked directly. In our tests that moved a metal's surface energy by about 0.1 J/m², and made an oxide's far too high.", "The surface stress is rough: in our test on one face of a metal, it went from 0.8 to 1.9 N/m with the mesh and the thickness.", "The moments are sizes, for each element's outermost atoms, however deep those lie. Each is within a sphere whose radius is about 0.4 of its atom's shortest bond, so a change in that bond at the face changes the value by that alone.", "The cut breaks 29.3 U–Fe (2.92 to 3.05 Å), 10.5 U–Ge (3.07 Å), 8.4 Fe–Fe (2.52 to 2.68 Å), 6.3 Fe–Ge (2.54 Å) and 6.3 U–U (3.29 Å) bonds per nm², for the two new faces together.", "The slab's two sides differ, so its energy and stress are their means, and any pair of numbers is in the order of the terminations.", "The slab is bare and stoichiometric. A learned potential (PET-OMat) chose its cut and starting positions, from which r²SCAN relaxed it, with its middle held. A reconstruction may have been missed, and no other thickness was tried.", "The values leave out spin–orbit coupling.", "The remaining notes are on the crystal's structure and ground state.", "r²SCAN puts the magnetic metals Cr, Fe and Co too low in energy beside many of their compounds, so one that has been made can seem unstable, most of all where that element is among its competing phases.", "A partly filled 5f shell has several states in r²SCAN, and a calculation can end in one that is up to 0.1 eV per atom above the lowest, with another gap and another ranking of the magnetic orders. In our tests, r²SCAN's volumes for metals with moments on uranium ran from 4% too small to 7% too large.", "DFT can miss strong correlation in the 5f bands of uranium, so the real states at the Fermi level may be quite different.", "r²SCAN can give a metal moments that are too large, or that the real one lacks, and can choose the wrong order."], "caution": "The crystal's structure or ground state is in some doubt; see the notes after the results.", "structure": {"cell": {"a": 5.193, "c": 8.04}, "sites": [["U", "4f", "1/3", "2/3", 0.0836], ["Fe", "6h", 0.8282, 0.6564, 0.25], ["Ge", "2a", 0, 0, 0]], "relaxed_in": "r²SCAN", "starting_structure": "a calculated one from the Materials Project", "slab": {"atoms": 36, "thickness_A": 11.8, "surface_cell": {"a": 5.19, "b": 9.57, "gamma": 74.3}}}, "values": {"mean_surface_energy_J_per_m2": 1.84, "work_function_eV": [3.22, 4.15], "mean_tensile_surface_stress_averaged_over_directions_N_per_m": 0.5, "outer_atoms_move_out_from_slab_middle_A": [{"U": -0.1}, {"Fe": -0.31}], "moment_within_spheres_of_topmost_atoms_μB": [{"U": 2.51, "Fe": 2.65}, {"U": 2.53, "Fe": 2.41}], "their_moment_within_spheres_in_the_crystal_μB": [{"U": 1.77, "Fe": 2.33}, {"U": 1.77, "Fe": 2.33}]}, "ground_state": {"method": "r²SCAN", "program": "dft", "energy_above_hull_meV_per_atom": 11, "magnetic_order": "ferrimagnetic"}, "notes_on_the_results": {"notes": ["Another cut of this face gives 1.8 J/m², as the mean of its two sides.", "Another cut of this face gives 1.75 J/m², as the mean of its two sides.", "Another cut of this face gives 1.75 J/m².", "The remaining notes are on the crystal's structure and ground state.", "The ground state's moments on uranium are the spins alone, without the orbital moments that spin–orbit coupling brings. The real moments on uranium, and their order, may be quite different, and in many such metals they vanish."]}, "run_times": {"this_property": ["The learned potential PET-OMat, first guess at the structure, which DFT may not use (12 atoms): 9 s on 4 vCPUs (Intel Xeon).", "The learned potential PET-OMat, screening and relaxations of candidate slabs, 3 runs (at most 96 atoms): from 3.9 min (1 face) to 12 min (12 faces) on 16 vCPUs (AMD EPYC), summing to 21 min.", "r²SCAN relaxation in a fixed cell, 5 runs (spin-polarised, cell with vacuum): from 91 s (24 atoms, 49 k-points, 7 steps) to 69 min (72 atoms, 16 k-points, 15 steps) on 16 vCPUs (Intel Xeon), summing to 1.7 h.", "r²SCAN relaxation in a fixed cell (72 atoms, 16 k-points, spin-polarised, cell with vacuum, 17 steps): 80 s on one H100 GPU.", "r²SCAN relaxation in a fixed cell (72 atoms, 16 k-points, spin-polarised, cell with vacuum, 21 steps): 59 min on 32 vCPUs (Intel Xeon).", "r²SCAN single point, 2 runs (spin-polarised): 1.7 min (12 atoms, 1,089 k-points) and 11 min (24 atoms, 121 k-points, cell with vacuum) on 4 vCPUs (Intel Xeon).", "r²SCAN single point, 6 runs (spin-polarised): from 83 s (12 atoms, 1,155 k-points) to 30 min (72 atoms, 36 k-points, cell with vacuum) on 16 vCPUs, summing to 57 min.", "r²SCAN single point, 2 runs (spin-polarised): 13 s (24 atoms, 612 k-points) and 31 s (72 atoms, 36 k-points, cell with vacuum) on one H100 GPU.", "r²SCAN single point (72 atoms, 36 k-points, spin-polarised, cell with vacuum): 17 min on 32 vCPUs (Intel Xeon).", "Together these used 90 vCPU-hours and 2.1 min of an H100.", "These runs were for 7 cuts of its faces together."]}}